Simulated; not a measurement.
{"formula": "Sc3Mg4Al", "space_group": "Immm", "property": "electric field gradients and quadrupole couplings", "method": {"name": "r²SCAN", "program": "dft", "known_error": "In our tests on 74 crystals, 83 quadrupole couplings of various elements lay typically 10% from the measured ones, and within 25% four times in five, though small ones can be far off."}, "notes": ["The gradients are for atoms at rest. Vzz is the tensor's principal value of largest size. A coupling is the size of eQVzz/h, for the isotope's tabulated quadrupole moment Q (Stone, IAEA, INDC(NDS)-0833, 2021). A site's number counts its element's sites in the structure's order."], "caution": "Some of these results are doubtful; see the notes after them.", "structure": {"cell": {"a": 3.511, "b": 4.993, "c": 20.055}, "sites": [["Sc", "2a", 0, 0, 0], ["Sc", "4j", 0.5, 0, 0.3854], ["Mg", "4i", 0, 0, 0.2524], ["Mg", "4j", 0.5, 0, 0.1295], ["Al", "2c", 0.5, 0.5, 0]], "relaxed_in": "r²SCAN", "starting_structure": "a calculated one from the Alexandria database"}, "values": {"sites": {"Sc1": {"Vzz_1e21_V_per_m2": 1.28, "asymmetry": 0.73, "isotope": "45Sc", "quadrupole_coupling_size_MHz": 6.8, "highest_NQR_line_MHz": 1.37}, "Sc2": {"Vzz_1e21_V_per_m2": -1.48, "asymmetry": 0.45, "isotope": "45Sc", "quadrupole_coupling_size_MHz": 7.86, "highest_NQR_line_MHz": 1.65}, "Mg1": {"Vzz_1e21_V_per_m2": 0.69, "asymmetry": 0.86, "isotope": "25Mg", "quadrupole_coupling_size_MHz": 3.33, "highest_NQR_line_MHz": 0.902}, "Mg2": {"Vzz_1e21_V_per_m2": 0.48, "asymmetry": 0.53, "isotope": "25Mg", "quadrupole_coupling_size_MHz": 2.31, "highest_NQR_line_MHz": 0.661}, "Al": {"Vzz_1e21_V_per_m2": -0.7, "asymmetry": 0.53, "Vzz_axis": "along c", "isotope": "27Al", "quadrupole_coupling_size_MHz": 2.48, "highest_NQR_line_MHz": 0.71}}}, "ground_state": {"method": "r²SCAN", "program": "dft", "energy_above_hull_meV_per_atom": 29, "magnetic_order": "none"}, "notes_on_the_results": {"notes": ["By Löwdin's projections, Al's p orbital along the axis of Vzz holds 1.08 electrons, and the two across it 0.94 each on average. These counts move charge from anions to cations, so they compare only between sites with like neighbours, and to about 0.03 electron. In our tests an imbalance of under 0.2 electron followed the gradient poorly.", "At Sc1, Sc2, Mg1 and Mg2, a coarser mesh of k-points may change the gradient by up to a quarter, or by 0.04 × 10²¹ V/m² where it is small.", "Where the asymmetry is near 1, Vzz's sign and axis say little."]}, "run_times": {"this_property": ["r²SCAN single point with electric field gradients, 2 runs (8 atoms): 12 s (1,280 k-points) and 18 s (2,304 k-points) on 16 vCPUs (AMD EPYC).", "r²SCAN single point (8 atoms, 512 k-points): 23 s on 4 vCPUs (AMD EPYC).", "Together these used 9.5 vCPU-minutes."]}}